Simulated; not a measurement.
{"material": "GdB₂ on GaN(10-10)", "family": "contacts to nitride semiconductors", "design": {"semiconductor": "GaN", "face": "(10-10)", "contact": "GdB2"}, "name": "GdB₂ on GaN(10-10)", "semiconductor": "GaN", "semiconductor_face": "(10-10)", "contact": "GdB2", "contact_structure": "relaxed from COD 1510702", "contact_space_group": "P6/mmm", "spin": "none, so any magnetic order is left out", "terminating_element": null, "segregated_element": null, "method": "Periodic cells of alternating semiconductor and contact, each with two interfaces and its own orientation of the contact, which takes the strain. The learned potential PET-MAD chose each cell's endings and arrangement. Our DFT code then relaxed all but the semiconductor's middle in r²SCAN (PAW, 480 eV). A barrier joins r²SCAN's Fermi level to the bulk's HSE06 band edges through the electrostatic potential in that middle, with spin–orbit coupling in the valence edge. It and the interface energy are means of the cell's two interfaces. The interface energy is against the bulk semiconductor and the strained contact, whose strain energy is the learned potential's, at the chemical potentials given, which are in the middle of any range that is left free, and against the pure element for any added atoms. That with no reservoir has each cell at the potentials that favour it least, of those that the two crystals allow. A relaxation has settled once its forces are under 0.12 eV/Å and the next step promises under 0.03 eV, or once they are under 0.35 eV/Å and two steps have gained under 0.03 eV.", "check_against_measurements": {"summary": "This method failed its comparison with measurements on such contacts. Against published electron barriers of 13 contacts on GaN and AlN, it was 1.16 eV off (root mean square), though studies of n-type and p-type layers differ by more than that among themselves. Within one study, the difference between two contacts was 1.00 eV off, which is worse than the 0.42 eV of predicting none. AlGaN₂, BN, most compounds and interface energies are unchecked. That comparison came before the search was made to favour stoichiometric faces, and a rerun of most of its cases was still worse than predicting none. The calculated gaps of GaN and AlN are 3.15 and 5.61 eV, against a measured 3.43 (Liu et al., MRS Proceedings) and 6.02 (Physical Review B 82, 075208, 2010). So these values are this method's, and aren't known to be a real contact's.", "properties": {}}, "known_limit": "Where our DFT code holds a lanthanide's 4f shell in the core, it uses pslibrary's PAW files with an added f projector. That projector was set by agreement with VASP, so a repeat in VASP isn't wholly independent.", "notes": ["the 4f electrons of Gd are held in the core, as for a trivalent atom", "every interface is clean and at 0 K; the search lets the outer 3 to 4 Å of each crystal mix, which for a reactive metal can take up most or all of the contact, as that may be only 11 Å thick", "the search is short and can miss the lowest arrangement, and the barriers have no image lowering or band bending", "the k-mesh is shifted to leave out the zone's centre, so states at a band's very edge aren't sampled; a negative barrier means that the Fermi level lies in the band, and its size is rough", "VASP supplied the band edges' small steps from the k-mesh to the true extrema, and the spin–orbit shift", "the learned potential was given Y in place of Gd", "in choosing the cells, any more or less N than a stoichiometric face has was priced at whichever end of the semiconductor's range of chemical potentials favours it least"], "caution": "Some of these results are doubtful; see the notes after them.", "electron_barrier_eV": 0.85, "hole_barrier_eV": 2.3, "hse06_band_gap_eV": 3.15, "interface_energy_J_per_m2": 0.55, "interface_energy_with_no_reservoir_J_per_m2": 1.2, "values_are": "means over the cells", "cells_without_a_result": 0, "barrier_standard_error_eV": 0.24, "barrier_standard_error_is": "from these cells' scatter", "chemical_potentials_against_the_elements_eV": {"Ga": -0.65, "N": -0.65, "Gd": -0.86, "B": -0.43}, "cells": [{"contact_face": "(10-10)", "contact_strains_percent": [2.1, -0.7], "area_angstrom2": 66.2, "formula": "B40Ga64Gd25N66", "electron_barrier_eV": 1.09, "hole_barrier_eV": 2.07, "interface_energy_J_per_m2": 0.51, "rough_electron_barriers_at_the_semiconductors_upper_and_lower_faces_from_the_field_in_its_middle_eV": [1.02, 1.15], "k_mesh": [6, 2, 1], "largest_force_eV_per_angstrom": 0.147, "relaxation_settled": false, "thickest_mixed_layer_angstrom": 2.2, "contact_atoms": 65, "contact_atoms_over_3.6_angstrom_from_the_semiconductors": 38, "structure_from_the_learned_potential": {"lattice_angstrom": [[0.0, 5.194, 0.0], [-12.754, 0.0, 0.0], [-2.86, -1.066, 36.569]], "species": ["Gd", "Gd", "Gd", "Gd", "Gd", "B", "B", "B", "B", "B", "B", "B", "B", "B", "B", "Ga", "Gd", "N", "Gd", "Gd", "Gd", "Gd", "N", "N", "Ga", "Ga", "N", "N", "Ga", "N", "Ga", "N", "N", "Ga", "N", "Ga", "Ga", "N", "Ga", "Ga", "Ga", "N", "Ga", "N", "N", "N", "N", "N", "N", "Ga", "Ga", "Ga", "Ga", "Ga", "N", "Ga", "N", "Ga", "N", "Ga", "N", "Ga", "N", "Ga", "N", "Ga", "N", "Ga", "N", "Ga", "N", "Ga", "N", "Ga", "N", "Ga", "N", "Ga", "N", "Ga", "N", "Ga", "N", "Ga", "N", "Ga", "N", "Ga", "N", "Ga", "N", "Ga", "N", "Ga", "N", "Ga", "N", "Ga", "N", "Ga", "N", "Ga", "N", "Ga", "N", "Ga", "N", "Ga", "N", "Ga", "N", "Ga", "N", "Ga", "N", "Ga", "N", "Ga", "Ga", "Ga", "N", "Ga", "N", "N", "N", "N", "N", "Ga", "Ga", "N", "Ga", "Ga", "N", "Ga", "N", "Ga", "Ga", "N", "N", "Ga", "N", "N", "Ga", "Ga", "N", "Ga", "N", "N", "Gd", "Gd", "N", "Gd", "Gd", "Gd", "Ga", "B", "B", "B", "B", "B", "B", "B", "B", "B", "B", "Gd", "Gd", "Gd", "Gd", "Gd", "B", "B", "B", "B", "B", "B", "B", "B", "B", "B", "Gd", "Gd", "Gd", "Gd", "Gd", "B", "B", "B", "B", "B", "B", "B", "B", "B", "B"], "cartesian_positions_angstrom": [[-4.09, 4.197, -15.61], [-1.586, 1.126, -15.584], [-6.595, 2.047, -15.447], [-11.715, 3.128, -15.346], [-9.417, 5.479, -15.075], [-6.487, 4.649, -14.687], [-4.092, 1.56, -14.673], [-8.975, 2.916, -14.721], [-1.611, 3.736, -14.644], [-11.984, 0.456, -14.728], [-7.752, 3.797, -13.932], [-2.888, 2.655, -13.822], [-5.273, 0.445, -13.804], [-0.41, 4.755, -13.818], [-11.513, -0.216, -13.296], [-7.319, 0.368, -12.754], [-2.922, 5.352, -12.648], [-2.982, 2.707, -12.377], [-5.292, 2.914, -12.371], [-0.701, 2.765, -12.064], [-9.362, 2.91, -12.18], [-11.231, 0.114, -10.5], [-11.161, 2.911, -10.419], [-8.034, 3.201, -10.235], [-7.933, 5.155, -10.166], [-1.52, 5.232, -10.073], [-4.846, 3.253, -10.128], [-1.483, 3.285, -9.997], [-4.824, 5.154, -10.026], [-3.207, 0.668, -9.283], [-3.171, 2.634, -9.306], [-9.475, 0.616, -9.211], [-6.396, 0.652, -9.215], [-6.448, 2.607, -9.23], [-0.034, 0.671, -9.053], [-12.692, 2.597, -9.092], [-9.572, 2.556, -9.187], [-3.194, 3.232, -7.413], [-3.187, 5.185, -7.36], [-9.557, 5.18, -7.362], [-12.748, 5.192, -7.268], [-9.58, 3.224, -7.383], [-6.394, 5.187, -7.336], [-12.712, 3.248, -7.296], [-6.404, 3.233, -7.389], [-4.788, 0.638, -6.464], [-1.615, 0.642, -6.424], [-7.978, 0.633, -6.434], [-11.13, 0.634, -6.416], [-1.61, 2.6, -6.448], [-4.784, 2.6, -6.471], [-7.976, 2.588, -6.438], [-11.138, 2.584, -6.395], [-4.782, 0.0, -4.6], [-4.785, 3.234, -4.626], [-1.601, -0.001, -4.582], [-1.597, 3.238, -4.611], [-11.153, -0.003, -4.575], [-11.154, 3.24, -4.585], [-7.971, -0.001, -4.586], [-7.974, 3.237, -4.612], [-6.377, 2.599, -3.682], [-6.377, 0.642, -3.682], [-3.188, 2.599, -3.682], [-3.188, 0.642, -3.682], [0.0, 2.599, -3.682], [0.0, 0.642, -3.682], [-9.565, 2.599, -3.682], [-9.565, 0.642, -3.682], [-3.188, 0.002, -1.841], [-3.188, 3.239, -1.841], [0.0, 0.002, -1.841], [0.0, 3.239, -1.841], [-9.565, 0.002, -1.841], [-9.565, 3.239, -1.841], [-6.377, 0.002, -1.841], [-6.377, 3.239, -1.841], [-4.783, 2.599, -0.92], [-4.783, 0.642, -0.92], [-1.594, 2.599, -0.92], [-1.594, 0.642, -0.92], [-11.16, 2.599, -0.92], [-11.16, 0.642, -0.92], [-7.971, 2.599, -0.92], [-7.971, 0.642, -0.92], [-1.594, 0.002, 0.92], [-1.594, 3.239, 0.92], [-11.16, 0.002, 0.92], [-11.16, 3.239, 0.92], [-7.971, 0.002, 0.92], [-7.971, 3.239, 0.92], [-4.783, 0.002, 0.92], [-4.783, 3.239, 0.92], [-3.188, 2.599, 1.841], [-3.188, 0.642, 1.841], [0.0, 2.599, 1.841], [0.0, 0.642, 1.841], [-9.565, 2.599, 1.841], [-9.565, 0.642, 1.841], [-6.377, 2.599, 1.841], [-6.377, 0.642, 1.841], [0.0, 0.002, 3.682], [0.0, 3.239, 3.682], [-9.565, 0.002, 3.682], [-9.565, 3.239, 3.682], [-6.377, 0.002, 3.682], [-6.377, 3.239, 3.682], [-3.188, 0.002, 3.682], [-3.188, 3.239, 3.682], [-1.585, 2.598, 4.588], [-1.593, 0.642, 4.612], [-11.161, 2.598, 4.602], [-11.161, 0.638, 4.623], [-7.973, 2.599, 4.585], [-7.97, 0.643, 4.607], [-4.786, 2.6, 4.572], [-4.784, 0.648, 4.586], [-4.787, 5.202, 6.4], [-7.976, 5.193, 6.433], [-11.164, 5.194, 6.463], [-4.796, 3.253, 6.411], [-1.58, 5.195, 6.444], [-7.979, 3.238, 6.429], [-1.564, 3.237, 6.436], [-11.163, 3.234, 6.468], [-6.361, 0.661, 7.348], [-9.555, 0.633, 7.381], [-3.192, 2.609, 7.278], [-9.56, 2.59, 7.348], [-3.21, 0.661, 7.325], [-6.381, 2.614, 7.329], [-12.747, 2.587, 7.389], [-0.005, 0.626, 7.42], [-6.37, 5.226, 9.15], [-3.13, 3.281, 9.063], [-9.531, 5.189, 9.218], [-3.206, 5.211, 9.123], [-9.566, 3.233, 9.213], [-6.466, 3.281, 9.156], [-0.005, 5.2, 9.282], [-12.722, 3.229, 9.329], [-7.925, 0.616, 10.153], [-7.986, 2.562, 10.1], [-1.665, 2.566, 10.066], [-11.133, 0.62, 10.15], [-11.091, 2.547, 10.135], [-1.663, 0.597, 10.128], [-4.779, 0.467, 10.393], [-4.752, 2.902, 10.49], [-6.697, 0.31, 12.132], [-10.829, 3.075, 12.107], [-2.81, 0.574, 12.11], [-10.677, 0.302, 12.363], [-0.391, 3.202, 12.547], [-8.711, 3.018, 12.561], [-10.828, 2.758, 13.639], [-0.451, 0.549, 13.6], [-4.678, 3.461, 13.177], [-2.989, 3.617, 13.635], [-8.393, 4.669, 13.825], [-4.134, 2.7, 14.549], [-1.738, 4.682, 14.413], [-12.03, 1.634, 14.463], [-7.146, 0.304, 14.63], [-9.606, 3.742, 14.6], [-6.725, 2.926, 14.971], [-4.414, 5.23, 15.232], [-9.517, 1.168, 15.382], [-1.767, 2.056, 15.371], [-12.056, 4.255, 15.468], [-12.025, 1.621, 16.398], [-9.52, 3.704, 16.392], [-4.327, 2.588, 16.295], [-1.834, 4.685, 16.365], [-6.981, 0.492, 16.32], [-0.56, 0.568, 17.331], [-10.777, 2.642, 17.33], [-5.655, 1.549, 17.204], [-3.084, 3.663, 17.26], [-8.266, 4.708, 17.274], [-0.555, 3.17, 18.322], [-10.778, 0.031, 18.306], [-5.676, 4.153, 18.098], [-3.111, 1.071, 18.204], [-8.209, 2.11, 18.154], [-0.575, 0.583, 19.23], [-10.728, 2.625, 19.189], [-5.668, 1.571, 19.08], [-3.141, 3.66, 19.134], [-8.214, 4.687, 19.114], [-1.897, 4.724, 20.116], [-12.01, 1.642, 20.143], [-6.965, 0.517, 20.026], [-4.393, 2.643, 20.045], [-9.46, 3.621, 20.054]]}, "structure_relaxed_in_r2scan": {"lattice_angstrom": [[0.0, 5.194, 0.0], [-12.754, 0.0, 0.0], [-2.781, -1.076, 36.691]], "species": ["Gd", "Gd", "Gd", "Gd", "Gd", "B", "B", "B", "B", "B", "B", "B", "B", "B", "B", "Ga", "Gd", "N", "Gd", "Gd", "Gd", "Gd", "N", "N", "Ga", "Ga", "N", "N", "Ga", "N", "Ga", "N", "N", "Ga", "N", "Ga", "Ga", "N", "Ga", "Ga", "Ga", "N", "Ga", "N", "N", "N", "N", "N", "N", "Ga", "Ga", "Ga", "Ga", "Ga", "N", "Ga", "N", "Ga", "N", "Ga", "N", "Ga", "N", "Ga", "N", "Ga", "N", "Ga", "N", "Ga", "N", "Ga", "N", "Ga", "N", "Ga", "N", "Ga", "N", "Ga", "N", "Ga", "N", "Ga", "N", "Ga", "N", "Ga", "N", "Ga", "N", "Ga", "N", "Ga", "N", "Ga", "N", "Ga", "N", "Ga", "N", "Ga", "N", "Ga", "N", "Ga", "N", "Ga", "N", "Ga", "N", "Ga", "N", "Ga", "N", "Ga", "N", "Ga", "Ga", "Ga", "N", "Ga", "N", "N", "N", "N", "N", "Ga", "Ga", "N", "Ga", "Ga", "N", "Ga", "N", "Ga", "Ga", "N", "N", "Ga", "N", "N", "Ga", "Ga", "N", "Ga", "N", "N", "Gd", "Gd", "N", "Gd", "Gd", "Gd", "Ga", "B", "B", "B", "B", "B", "B", "B", "B", "B", "B", "Gd", "Gd", "Gd", "Gd", "Gd", "B", "B", "B", "B", "B", "B", "B", "B", "B", "B", "Gd", "Gd", "Gd", "Gd", "Gd", "B", "B", "B", "B", "B", "B", "B", "B", "B", "B"], "cartesian_positions_angstrom": [[-4.134, 4.228, -15.654], [-1.642, 1.143, -15.638], [-6.633, 2.073, -15.494], [-11.747, 3.078, -15.389], [-9.45, 5.469, -15.208], [-6.53, 4.704, -14.73], [-4.127, 1.592, -14.712], [-8.996, 2.934, -14.785], [-1.653, 3.742, -14.737], [-12.02, 0.404, -14.85], [-7.777, 3.828, -13.982], [-2.921, 2.688, -13.871], [-5.312, 0.475, -13.864], [-0.453, 4.722, -13.939], [-11.621, -0.133, -13.342], [-7.403, 0.381, -12.774], [-2.931, 5.356, -12.694], [-2.998, 2.793, -12.441], [-5.341, 2.95, -12.353], [-0.696, 2.779, -12.085], [-9.308, 2.906, -12.188], [-11.23, 0.138, -10.532], [-11.15, 2.942, -10.374], [-8.01, 3.227, -10.188], [-7.911, 5.179, -10.169], [-1.516, 5.271, -10.13], [-4.833, 3.248, -10.074], [-1.494, 3.297, -9.987], [-4.803, 5.172, -10.096], [-3.195, 0.665, -9.255], [-3.164, 2.636, -9.29], [-9.46, 0.631, -9.197], [-6.374, 0.658, -9.206], [-6.426, 2.612, -9.211], [-0.029, 0.676, -9.042], [-12.704, 2.608, -9.097], [-9.561, 2.572, -9.183], [-3.186, 3.236, -7.384], [-3.18, 5.188, -7.391], [-9.55, 5.189, -7.371], [-12.748, 5.194, -7.282], [-9.575, 3.233, -7.36], [-6.38, 5.192, -7.359], [-12.716, 3.25, -7.28], [-6.397, 3.239, -7.358], [-4.779, 0.641, -6.459], [-1.615, 0.644, -6.418], [-7.965, 0.639, -6.431], [-11.126, 0.641, -6.414], [-1.606, 2.599, -6.446], [-4.777, 2.602, -6.468], [-7.972, 2.592, -6.438], [-11.139, 2.589, -6.4], [-4.78, 0.002, -4.614], [-4.784, 3.237, -4.609], [-1.602, -0.002, -4.593], [-1.595, 3.238, -4.596], [-11.152, -0.001, -4.587], [-11.153, 3.242, -4.574], [-7.97, -0.0, -4.598], [-7.975, 3.238, -4.598], [-6.377, 2.599, -3.682], [-6.377, 0.642, -3.682], [-3.188, 2.599, -3.682], [-3.188, 0.642, -3.682], [0.0, 2.599, -3.682], [0.0, 0.642, -3.682], [-9.565, 2.599, -3.682], [-9.565, 0.642, -3.682], [-3.188, 0.002, -1.841], [-3.188, 3.239, -1.841], [0.0, 0.002, -1.841], [0.0, 3.239, -1.841], [-9.565, 0.002, -1.841], [-9.565, 3.239, -1.841], [-6.377, 0.002, -1.841], [-6.377, 3.239, -1.841], [-4.783, 2.599, -0.92], [-4.783, 0.642, -0.92], [-1.594, 2.599, -0.92], [-1.594, 0.642, -0.92], [-11.16, 2.599, -0.92], [-11.16, 0.642, -0.92], [-7.971, 2.599, -0.92], [-7.971, 0.642, -0.92], [-1.594, 0.002, 0.92], [-1.594, 3.239, 0.92], [-11.16, 0.002, 0.92], [-11.16, 3.239, 0.92], [-7.971, 0.002, 0.92], [-7.971, 3.239, 0.92], [-4.783, 0.002, 0.92], [-4.783, 3.239, 0.92], [-3.188, 2.599, 1.841], [-3.188, 0.642, 1.841], [0.0, 2.599, 1.841], [0.0, 0.642, 1.841], [-9.565, 2.599, 1.841], [-9.565, 0.642, 1.841], [-6.377, 2.599, 1.841], [-6.377, 0.642, 1.841], [0.0, 0.002, 3.682], [0.0, 3.239, 3.682], [-9.565, 0.002, 3.682], [-9.565, 3.239, 3.682], [-6.377, 0.002, 3.682], [-6.377, 3.239, 3.682], [-3.188, 0.002, 3.682], [-3.188, 3.239, 3.682], [-1.584, 2.595, 4.596], [-1.592, 0.639, 4.599], [-11.164, 2.597, 4.616], [-11.16, 0.637, 4.612], [-7.973, 2.596, 4.594], [-7.97, 0.64, 4.596], [-4.789, 2.596, 4.578], [-4.785, 0.647, 4.572], [-4.791, 5.192, 6.397], [-7.978, 5.188, 6.436], [-11.167, 5.189, 6.466], [-4.807, 3.246, 6.4], [-1.58, 5.188, 6.445], [-7.984, 3.234, 6.426], [-1.562, 3.233, 6.428], [-11.172, 3.228, 6.468], [-6.363, 0.65, 7.326], [-9.558, 0.627, 7.364], [-3.197, 2.598, 7.272], [-9.564, 2.58, 7.357], [-3.211, 0.653, 7.293], [-6.385, 2.603, 7.344], [-12.758, 2.58, 7.417], [-0.004, 0.623, 7.397], [-6.373, 5.212, 9.149], [-3.147, 3.272, 9.027], [-9.537, 5.175, 9.22], [-3.211, 5.208, 9.113], [-9.573, 3.221, 9.204], [-6.471, 3.259, 9.158], [-0.011, 5.189, 9.28], [-12.736, 3.215, 9.323], [-7.935, 0.602, 10.117], [-8.001, 2.535, 10.104], [-1.701, 2.576, 10.104], [-11.135, 0.607, 10.124], [-11.101, 2.528, 10.134], [-1.656, 0.593, 10.074], [-4.784, 0.456, 10.336], [-4.734, 2.904, 10.531], [-6.663, 0.327, 12.167], [-10.766, 3.024, 12.13], [-2.746, 0.546, 12.131], [-10.668, 0.331, 12.398], [-0.373, 3.217, 12.55], [-8.668, 3.071, 12.543], [-10.822, 2.762, 13.678], [-0.44, 0.586, 13.642], [-4.64, 3.524, 13.238], [-2.985, 3.723, 13.766], [-8.394, 4.691, 13.854], [-4.128, 2.817, 14.652], [-1.727, 4.717, 14.484], [-12.012, 1.64, 14.509], [-7.139, 0.336, 14.679], [-9.596, 3.757, 14.65], [-6.711, 2.959, 15.044], [-4.428, 5.335, 15.3], [-9.508, 1.188, 15.447], [-1.744, 2.085, 15.418], [-12.041, 4.264, 15.498], [-12.001, 1.642, 16.438], [-9.507, 3.717, 16.45], [-4.314, 2.652, 16.374], [-1.8, 4.712, 16.423], [-6.961, 0.502, 16.385], [-0.544, 0.579, 17.37], [-10.757, 2.664, 17.386], [-5.655, 1.581, 17.271], [-3.071, 3.691, 17.316], [-8.235, 4.717, 17.336], [-0.537, 3.171, 18.355], [-10.763, 0.06, 18.335], [-5.648, 4.181, 18.181], [-3.096, 1.086, 18.258], [-8.192, 2.125, 18.235], [-0.55, 0.601, 19.28], [-10.726, 2.673, 19.254], [-5.644, 1.594, 19.154], [-3.121, 3.677, 19.178], [-8.192, 4.725, 19.178], [-1.865, 4.693, 20.147], [-11.998, 1.667, 20.199], [-6.934, 0.541, 20.092], [-4.382, 2.654, 20.09], [-9.45, 3.659, 20.11]]}}, {"contact_face": "(10-11)", "contact_strains_percent": [4.9, -2.3], "area_angstrom2": 66.2, "formula": "B42Ga57Gd24N61", "electron_barrier_eV": 0.61, "hole_barrier_eV": 2.54, "interface_energy_J_per_m2": 0.59, "k_mesh": [6, 2, 1], "largest_force_eV_per_angstrom": 0.232, "relaxation_settled": false, "thickest_mixed_layer_angstrom": 0.5, "contact_atoms": 66, "contact_atoms_over_3.6_angstrom_from_the_semiconductors": 36, "structure_from_the_learned_potential": {"lattice_angstrom": [[0.0, 5.194, 0.0], [-12.754, 0.0, 0.0], [-0.903, 1.445, 33.383]], "species": ["B", "B", "B", "B", "Gd", "Gd", "Gd", "Gd", "B", "B", "B", "B", "B", "B", "B", "B", "B", "B", "B", "Gd", "N", "Gd", "Gd", "Gd", "Ga", "N", "N", "Ga", "Ga", "N", "N", "Ga", "N", "N", "N", "Ga", "N", "Ga", "Ga", "Ga", "Ga", "Ga", "N", "Ga", "Ga", "N", "N", "N", "N", "N", "N", "N", "Ga", "Ga", "Ga", "Ga", "Ga", "N", "Ga", "N", "Ga", "N", "Ga", "N", "Ga", "N", "Ga", "N", "Ga", "N", "Ga", "N", "Ga", "N", "Ga", "N", "Ga", "N", "Ga", "N", "Ga", "N", "Ga", "N", "Ga", "N", "Ga", "N", "Ga", "N", "Ga", "N", "Ga", "N", "Ga", "N", "Ga", "N", "Ga", "N", "Ga", "N", "Ga", "N", "Ga", "N", "Ga", "N", "Ga", "N", "Ga", "N", "Ga", "N", "Ga", "N", "Ga", "N", "Ga", "N", "Ga", "Ga", "Ga", "N", "N", "Ga", "N", "N", "Ga", "Ga", "N", "N", "Ga", "N", "Ga", "N", "N", "Ga", "N", "Gd", "Gd", "N", "Gd", "N", "Gd", "B", "B", "B", "B", "B", "B", "B", "Gd", "Gd", "Gd", "Gd", "B", "B", "B", "B", "B", "B", "B", "B", "Gd", "Gd", "Gd", "Gd", "B", "B", "B", "B", "B", "B", "B", "B", "Gd", "Gd", "Gd", "Gd", "B", "B", "B", "B"], "cartesian_positions_angstrom": [[-9.161, 1.37, -14.964], [-6.02, 2.598, -14.972], [-2.773, 3.911, -14.908], [-12.37, 5.241, -14.929], [-5.142, 5.15, -14.688], [-8.263, 3.939, -14.616], [-11.408, 2.685, -14.572], [-1.942, 1.287, -14.441], [-10.505, 0.216, -14.204], [-1.008, 3.967, -14.188], [-7.432, 1.454, -14.198], [-4.25, 2.701, -14.186], [-4.247, 1.55, -12.988], [-0.377, 5.043, -12.885], [-9.943, 4.503, -12.799], [-6.99, 0.398, -12.803], [-11.423, 0.147, -12.542], [-8.377, 4.741, -12.27], [-5.23, 0.498, -12.235], [-3.015, 4.077, -12.186], [-1.429, 0.587, -12.066], [-6.161, 3.0, -12.05], [-9.313, 1.868, -12.034], [-0.011, 2.444, -11.765], [-11.126, 5.101, -10.287], [-1.562, 3.29, -10.196], [-7.948, 3.052, -10.189], [-4.868, 5.244, -10.179], [-7.978, 5.044, -10.137], [-11.187, 3.152, -10.121], [-4.796, 3.247, -10.132], [-1.515, 0.076, -10.076], [-9.584, 0.58, -9.272], [-3.188, 0.644, -9.282], [-12.689, 0.676, -9.223], [-3.196, 2.61, -9.257], [-6.431, 0.575, -9.179], [-9.58, 2.555, -9.153], [-6.374, 2.528, -9.125], [-12.724, 2.635, -9.024], [-3.196, 5.186, -7.398], [-9.571, 5.179, -7.372], [-3.183, 3.228, -7.402], [-12.742, 5.22, -7.334], [-6.383, 5.158, -7.336], [-9.56, 3.221, -7.354], [-6.379, 3.208, -7.334], [-0.004, 3.27, -7.27], [-1.604, 0.646, -6.464], [-4.777, 0.626, -6.462], [-11.149, 0.647, -6.445], [-7.986, 0.621, -6.448], [-4.766, 2.584, -6.438], [-1.628, 2.601, -6.415], [-7.969, 2.575, -6.414], [-11.141, 2.599, -6.396], [-4.779, -0.002, -4.598], [-4.779, 3.234, -4.612], [-1.598, 0.004, -4.597], [-1.599, 3.243, -4.599], [-11.156, 0.004, -4.584], [-11.156, 3.245, -4.59], [-7.973, -0.004, -4.59], [-7.974, 3.235, -4.6], [-6.377, 2.599, -3.682], [-6.377, 0.642, -3.682], [-3.188, 2.599, -3.682], [-3.188, 0.642, -3.682], [0.0, 2.599, -3.682], [0.0, 0.642, -3.682], [-9.565, 2.599, -3.682], [-9.565, 0.642, -3.682], [-3.188, 0.002, -1.841], [-3.188, 3.239, -1.841], [0.0, 0.002, -1.841], [0.0, 3.239, -1.841], [-9.565, 0.002, -1.841], [-9.565, 3.239, -1.841], [-6.377, 0.002, -1.841], [-6.377, 3.239, -1.841], [-4.783, 2.599, -0.92], [-4.783, 0.642, -0.92], [-1.594, 2.599, -0.92], [-1.594, 0.642, -0.92], [-11.16, 2.599, -0.92], [-11.16, 0.642, -0.92], [-7.971, 2.599, -0.92], [-7.971, 0.642, -0.92], [-1.594, 0.002, 0.92], [-1.594, 3.239, 0.92], [-11.16, 0.002, 0.92], [-11.16, 3.239, 0.92], [-7.971, 0.002, 0.92], [-7.971, 3.239, 0.92], [-4.783, 0.002, 0.92], [-4.783, 3.239, 0.92], [-3.188, 2.599, 1.841], [-3.188, 0.642, 1.841], [0.0, 2.599, 1.841], [0.0, 0.642, 1.841], [-9.565, 2.599, 1.841], [-9.565, 0.642, 1.841], [-6.377, 2.599, 1.841], [-6.377, 0.642, 1.841], [0.0, 0.002, 3.682], [0.0, 3.239, 3.682], [-9.565, 0.002, 3.682], [-9.565, 3.239, 3.682], [-6.377, 0.002, 3.682], [-6.377, 3.239, 3.682], [-3.188, 0.002, 3.682], [-3.188, 3.239, 3.682], [-1.6, 2.615, 4.585], [-1.59, 0.661, 4.599], [-11.18, 2.599, 4.566], [-11.171, 0.649, 4.636], [-7.966, 2.575, 4.554], [-7.969, 0.628, 4.603], [-4.764, 2.582, 4.582], [-4.772, 0.625, 4.614], [-1.576, 5.246, 6.401], [-4.711, 5.15, 6.419], [-7.93, 5.171, 6.424], [-11.246, 3.289, 6.404], [-1.671, 3.282, 6.449], [-11.236, 5.242, 6.494], [-7.92, 3.205, 6.465], [-4.711, 3.192, 6.53], [-9.617, 2.621, 7.166], [-6.285, 2.413, 7.23], [-9.576, 0.678, 7.323], [-6.327, 0.536, 7.345], [-0.102, 2.728, 7.341], [-3.168, 0.549, 7.426], [-3.147, 2.487, 7.467], [-0.051, 0.754, 7.527], [-9.791, 3.298, 8.949], [-8.948, 5.206, 9.123], [-0.331, 3.333, 9.274], [-1.9, 5.186, 9.327], [-5.604, 4.88, 9.497], [-2.802, 2.531, 9.549], [-11.487, 1.614, 9.576], [-5.452, 2.154, 9.718], [-7.854, 2.596, 9.909], [-1.301, 2.552, 10.054], [-4.073, 1.802, 10.121], [-10.224, 3.796, 10.222], [-3.745, 0.547, 11.437], [-0.763, 1.615, 11.454], [-10.174, 2.944, 11.685], [-6.944, 4.293, 11.792], [-12.476, 4.333, 11.804], [-9.276, 0.438, 11.991], [-2.961, 3.245, 11.995], [-6.005, 1.915, 12.096], [-2.026, 0.54, 12.246], [-5.279, 4.509, 12.392], [-11.574, 1.778, 12.32], [-8.354, 3.09, 12.446], [-1.609, 4.688, 13.798], [-11.236, 0.756, 13.828], [-4.767, 3.431, 13.887], [-8.0, 2.077, 13.923], [-3.901, 0.857, 14.247], [-0.759, 2.127, 14.21], [-7.123, 4.733, 14.304], [-10.344, 3.406, 14.255], [-3.048, 3.483, 14.66], [-12.634, 4.772, 14.594], [-6.25, 2.163, 14.7], [-9.455, 0.86, 14.651], [-2.645, 2.427, 16.175], [-12.238, 3.743, 16.136], [-5.811, 1.14, 16.119], [-9.071, 5.028, 16.119], [-4.952, 3.77, 16.548], [-1.777, 5.06, 16.556], [-8.178, 2.473, 16.545], [-11.373, 1.194, 16.549], [-4.064, 1.211, 16.942], [-0.943, 2.515, 16.96], [-7.302, 5.086, 16.911], [-10.488, 3.833, 16.915]]}, "structure_relaxed_in_r2scan": {"lattice_angstrom": [[0.0, 5.194, 0.0], [-12.754, 0.0, 0.0], [-0.898, 1.391, 33.557]], "species": ["B", "B", "B", "B", "Gd", "Gd", "Gd", "Gd", "B", "B", "B", "B", "B", "B", "B", "B", "B", "B", "B", "Gd", "N", "Gd", "Gd", "Gd", "Ga", "N", "N", "Ga", "Ga", "N", "N", "Ga", "N", "N", "N", "Ga", "N", "Ga", "Ga", "Ga", "Ga", "Ga", "N", "Ga", "Ga", "N", "N", "N", "N", "N", "N", "N", "Ga", "Ga", "Ga", "Ga", "Ga", "N", "Ga", "N", "Ga", "N", "Ga", "N", "Ga", "N", "Ga", "N", "Ga", "N", "Ga", "N", "Ga", "N", "Ga", "N", "Ga", "N", "Ga", "N", "Ga", "N", "Ga", "N", "Ga", "N", "Ga", "N", "Ga", "N", "Ga", "N", "Ga", "N", "Ga", "N", "Ga", "N", "Ga", "N", "Ga", "N", "Ga", "N", "Ga", "N", "Ga", "N", "Ga", "N", "Ga", "N", "Ga", "N", "Ga", "N", "Ga", "N", "Ga", "N", "Ga", "Ga", "Ga", "N", "N", "Ga", "N", "N", "Ga", "Ga", "N", "N", "Ga", "N", "Ga", "N", "N", "Ga", "N", "Gd", "Gd", "N", "Gd", "N", "Gd", "B", "B", "B", "B", "B", "B", "B", "Gd", "Gd", "Gd", "Gd", "B", "B", "B", "B", "B", "B", "B", "B", "Gd", "Gd", "Gd", "Gd", "B", "B", "B", "B", "B", "B", "B", "B", "Gd", "Gd", "Gd", "Gd", "B", "B", "B", "B"], "cartesian_positions_angstrom": [[-9.117, 1.37, -15.004], [-6.009, 2.562, -14.986], [-2.753, 3.897, -14.95], [-12.363, 5.191, -15.039], [-5.11, 5.11, -14.756], [-8.238, 3.948, -14.648], [-11.377, 2.683, -14.632], [-1.921, 1.264, -14.519], [-10.519, 0.191, -14.238], [-0.988, 3.988, -14.227], [-7.388, 1.447, -14.245], [-4.207, 2.693, -14.232], [-4.253, 1.531, -13.06], [-0.385, 5.062, -12.889], [-9.946, 4.496, -12.834], [-6.963, 0.386, -12.863], [-11.432, 0.113, -12.547], [-8.366, 4.734, -12.275], [-5.238, 0.486, -12.258], [-2.998, 4.059, -12.243], [-1.424, 0.609, -12.061], [-6.184, 3.004, -12.103], [-9.323, 1.839, -12.074], [0.02, 2.492, -11.827], [-11.144, 5.122, -10.284], [-1.55, 3.302, -10.168], [-7.943, 3.075, -10.123], [-4.868, 5.258, -10.186], [-7.999, 5.048, -10.146], [-11.18, 3.171, -10.092], [-4.787, 3.266, -10.129], [-1.527, 0.097, -10.097], [-9.594, 0.603, -9.249], [-3.19, 0.668, -9.259], [-12.705, 0.688, -9.204], [-3.189, 2.63, -9.264], [-6.434, 0.591, -9.17], [-9.573, 2.572, -9.153], [-6.362, 2.542, -9.137], [-12.735, 2.65, -9.047], [-3.195, 5.202, -7.408], [-9.576, 5.188, -7.384], [-3.183, 3.245, -7.382], [-12.745, 5.228, -7.351], [-6.384, 5.169, -7.351], [-9.562, 3.233, -7.332], [-6.373, 3.219, -7.321], [-0.003, 3.277, -7.266], [-1.603, 0.655, -6.454], [-4.777, 0.636, -6.452], [-11.153, 0.653, -6.435], [-7.986, 0.628, -6.441], [-4.765, 2.593, -6.444], [-1.624, 2.61, -6.424], [-7.967, 2.582, -6.424], [-11.145, 2.604, -6.405], [-4.78, 0.0, -4.609], [-4.779, 3.237, -4.6], [-1.598, 0.006, -4.608], [-1.598, 3.245, -4.589], [-11.158, 0.005, -4.596], [-11.157, 3.246, -4.58], [-7.974, -0.003, -4.602], [-7.972, 3.236, -4.591], [-6.377, 2.599, -3.682], [-6.377, 0.642, -3.682], [-3.188, 2.599, -3.682], [-3.188, 0.642, -3.682], [0.0, 2.599, -3.682], [0.0, 0.642, -3.682], [-9.565, 2.599, -3.682], [-9.565, 0.642, -3.682], [-3.188, 0.002, -1.841], [-3.188, 3.239, -1.841], [0.0, 0.002, -1.841], [0.0, 3.239, -1.841], [-9.565, 0.002, -1.841], [-9.565, 3.239, -1.841], [-6.377, 0.002, -1.841], [-6.377, 3.239, -1.841], [-4.783, 2.599, -0.92], [-4.783, 0.642, -0.92], [-1.594, 2.599, -0.92], [-1.594, 0.642, -0.92], [-11.16, 2.599, -0.92], [-11.16, 0.642, -0.92], [-7.971, 2.599, -0.92], [-7.971, 0.642, -0.92], [-1.594, 0.002, 0.92], [-1.594, 3.239, 0.92], [-11.16, 0.002, 0.92], [-11.16, 3.239, 0.92], [-7.971, 0.002, 0.92], [-7.971, 3.239, 0.92], [-4.783, 0.002, 0.92], [-4.783, 3.239, 0.92], [-3.188, 2.599, 1.841], [-3.188, 0.642, 1.841], [0.0, 2.599, 1.841], [0.0, 0.642, 1.841], [-9.565, 2.599, 1.841], [-9.565, 0.642, 1.841], [-6.377, 2.599, 1.841], [-6.377, 0.642, 1.841], [0.0, 0.002, 3.682], [0.0, 3.239, 3.682], [-9.565, 0.002, 3.682], [-9.565, 3.239, 3.682], [-6.377, 0.002, 3.682], [-6.377, 3.239, 3.682], [-3.188, 0.002, 3.682], [-3.188, 3.239, 3.682], [-1.602, 2.616, 4.613], [-1.589, 0.66, 4.583], [-11.173, 2.6, 4.584], [-11.169, 0.646, 4.62], [-7.97, 2.588, 4.55], [-7.972, 0.648, 4.567], [-4.777, 2.604, 4.645], [-4.772, 0.644, 4.601], [-1.585, 5.236, 6.399], [-4.753, 5.22, 6.456], [-7.913, 5.211, 6.411], [-11.235, 3.271, 6.408], [-1.648, 3.268, 6.471], [-11.217, 5.22, 6.497], [-7.999, 3.262, 6.323], [-4.726, 3.24, 6.533], [-9.581, 2.623, 7.17], [-6.407, 2.633, 7.382], [-9.577, 0.666, 7.358], [-6.36, 0.663, 7.351], [-0.069, 2.693, 7.382], [-3.152, 0.554, 7.423], [-3.163, 2.485, 7.499], [-0.039, 0.714, 7.492], [-9.712, 3.235, 8.974], [-8.831, 5.077, 9.083], [-0.176, 3.26, 9.308], [-1.761, 5.105, 9.326], [-5.473, 4.717, 9.465], [-2.632, 2.468, 9.597], [-11.324, 1.49, 9.578], [-5.19, 1.88, 9.864], [-7.682, 2.388, 9.926], [-1.14, 2.489, 10.11], [-3.819, 1.654, 10.233], [-10.1, 3.682, 10.276], [-3.378, 0.534, 11.492], [-0.575, 1.57, 11.553], [-10.052, 2.809, 11.724], [-6.855, 4.019, 11.913], [-12.342, 4.216, 11.819], [-9.148, 0.309, 12.006], [-2.86, 3.212, 12.099], [-5.861, 1.64, 12.162], [-1.814, 0.479, 12.344], [-5.33, 4.195, 12.623], [-11.473, 1.684, 12.377], [-8.238, 2.955, 12.525], [-1.404, 4.64, 13.855], [-11.125, 0.644, 13.894], [-4.741, 3.221, 14.007], [-7.94, 1.934, 13.982], [-3.808, 0.684, 14.291], [-0.663, 2.068, 14.312], [-7.085, 4.601, 14.425], [-10.246, 3.292, 14.322], [-3.033, 3.29, 14.784], [-12.514, 4.69, 14.668], [-6.144, 2.029, 14.794], [-9.388, 0.737, 14.722], [-2.614, 2.302, 16.272], [-12.124, 3.702, 16.224], [-5.729, 1.028, 16.207], [-9.024, 4.91, 16.241], [-4.92, 3.658, 16.665], [-1.726, 4.939, 16.667], [-8.12, 2.353, 16.644], [-11.32, 1.134, 16.681], [-4.022, 1.109, 17.023], [-0.939, 2.374, 17.075], [-7.28, 4.962, 17.032], [-10.418, 3.767, 17.031]]}}], "notes_on_the_results": {"notes": ["the relaxation of cells 1 and 2 stopped before it had settled, so those values aren't a fully relaxed interface's", "in 1 of its 2 cells the two crystals have mixed, so the interface isn't abrupt: the barrier there is that of the mixed layer found, and not of the contact's own crystal and face, and the interface energy includes the heat of that reaction, as far as this thin cell and short search let it go", "the search could add or remove atoms at the chemical potentials given, as if from a reservoir, and the interface energy includes what that gained; had the two crystals been their only source, with pure elements left over, the same cells would give 1.20 J/m², or less if those elements reacted in turn"]}, "run_times": ["structure search with the learned potential PET-MAD, 3 runs (184 to 198 atoms): 688 to 1,012 s each on 16 vCPUs (AMD EPYC, Intel Xeon).", "r²SCAN relaxation in our DFT code, 2 runs (184 to 195 atoms): 4,236 to 4,882 s each on 16 vCPUs (Intel Xeon).", "r²SCAN single point in our DFT code, 2 runs (184 to 195 atoms): 872 to 1,604 s each on 16 vCPUs (AMD EPYC, Intel Xeon)."]}